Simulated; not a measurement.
{"formula": "RbMgPuTe3", "space_group": "P2_1/m", "property": "effective masses", "method": {"name": "r²SCAN+rVV10 without spin–orbit coupling or phonons, as the bare bands' conductivity masses, averaged over each edge's carriers at 300 K", "program": "The DFT code and BoltzTraP2 26.3.1", "known_error": "We have no test on magnets or on bands as narrow as its electrons', whose masses depend strongly on the functional, and whose real carriers often hop as small polarons."}, "notes": ["A carrier's mass is the harmonic mean over directions.", "The distance to the next band is the least at one k-point, among the states within 0.1 eV of the edge.", "The moments are held in their order, which a real crystal may have lost at 300 K. Another order, even of nearly the same energy, can halve or double a heavy mass.", "Values are capped at 50 mₑ. A heavier mass is only rough, and the interpolation's noise can make it far too light.", "In reality an actinide's 5f bands are much changed by spin–orbit coupling and by correlation, which are left out, so the figures for any edge that is made of them are only a rough guide.", "The remaining notes are on the crystal's structure and ground state.", "A partly filled 5f shell has several states in r²SCAN, and a calculation can end in one that is up to 0.1 eV per atom above the lowest, with another gap and another ranking of the magnetic orders.", "The ground state's band edges weren't searched for again with spin–orbit coupling, so its gap with that may be too wide. The ground state's two gaps alone don't show whether spin–orbit coupling has inverted the bands.", "r²SCAN+rVV10 can choose the wrong magnetic order, or give one to a crystal that really has none."], "caution": "Some of these results are doubtful; see the notes after them.", "values": {"electron_mass_mₑ": 9.4, "electron_masses_by_direction_mₑ": {"along b": 3.1, "normal to the ab plane": "over 50", "along a": "over 50"}, "electron_density_of_states_mass_mₑ": 10, "effective_density_of_conduction_states_at_300_K_per_cm3": 8.5e+20, "distance_to_the_next_conduction_band_of_its_spin_eV": 0.0, "hole_mass_mₑ": 0.75, "hole_masses_by_direction_mₑ": {"along b": 0.25, "along a": "over 50", "normal to the ab plane": "over 50"}, "hole_density_of_states_mass_mₑ": 2.6, "effective_density_of_valence_states_at_300_K_per_cm3": 1.1e+20, "distance_to_the_next_valence_band_of_its_spin_eV": 0.33}, "structure": {"cell": {"a": 9.673, "b": 4.632, "c": 10.606, "beta": 106.94}, "sites": [["Rb", "2e", 0.2114, 0.25, 0.2415], ["Mg", "2e", 0.0871, 0.25, 0.6088], ["Pu", "2e", 0.6737, 0.25, 0.1371], ["Te", "2e", 0.1063, 0.25, 0.871], ["Te", "2e", 0.5329, 0.25, 0.834], ["Te", "2e", 0.7884, 0.25, 0.4632]], "relaxed_in": "r²SCAN+rVV10", "starting_structure": "a calculated one from the Alexandria database"}, "ground_state": {"method": "r²SCAN+rVV10", "program": "dft", "energy_above_hull_meV_per_atom": 24, "magnetic_order": "antiferromagnetic", "kind_of_order_is_decided_in_this_method": false}, "notes_on_the_results": {"notes": ["Electrons: 3.13 mₑ along b, 1600 normal to the ab plane and over 6300 along a, with a harmonic mean of 9.37. Their density-of-states mass, with all bands and valleys, is 10.5 mₑ. Two bands of one spin meet at the edge, to within 5 meV.", "Holes: 0.25 mₑ along b, 590 along a and 6000 normal to the ab plane, with a harmonic mean of 0.75. Their density-of-states mass, with all bands and valleys, is 2.64 mₑ. At the edge's own wavevector, the next band of its spin lies 0.38 eV lower. Among the states within 0.1 eV of the edge, that vertical distance falls to about 0.33 eV.", "The gap of these bands, 0.46 eV, is well under HSE06's, 1.83, so a light band's mass is probably too light.", "The magnetic cell is twice as large as the crystal's primitive cell. That folds the bands, so the next band can be the same one, brought from another wavevector.", "The remaining notes are on the crystal's structure and ground state.", "The ground state's moments on plutonium are the spins alone, without the orbital moments that spin–orbit coupling brings. The real moments on plutonium, and their order, may be quite different, or they may vanish.", "The magnetic order is undecided, since the lowest states are too close to rank with confidence.", "The gap depends on the order: in r²SCAN+rVV10 and on the same k-points, another state, with a net moment of 5.0 μB per formula unit, has a gap that is 0.06 eV narrower.", "In r²SCAN+rVV10, a gap as narrow as this crystal's is often half the real one, or less."]}, "run_times": {"this_property": ["r²SCAN+rVV10 single point with band energies, 7 runs (24 atoms, 40 k-points, spin-polarised): from 2.5 min (bands at 1 k-point) to 21 min (bands at 320 k-points) on 16 vCPUs, summing to 70 min.", "BoltzTraP2, band interpolation and Boltzmann transport (24 atoms, 16 bands, 670 irreducible k-points): 17 s on 4 vCPUs (Intel Xeon).", "Together these used 19 vCPU-hours."]}}